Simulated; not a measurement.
{"formula": "Ru2As3P", "space_group": "Pm", "property": "piezoelectric response", "method": {"name": "r²SCAN, from the Berry phases and stresses of strained cells, the Born charges and the vibrations at Γ, at 0 K", "program": "dft", "known_error": "In our tests of r²SCAN on three crystals like wurtzite, d₃₃ was 2 to 20% from the measured one, and a soft crystal's coefficients, or those whose electrons' and atoms' parts largely cancel, can be much further off."}, "notes": ["The coefficients are the independent ones of one domain, in Voigt's notation, with x along a and y in the plane of a and b. e is for a held strain, and d for a free crystal. Both change sign in the inverted crystal."], "caution": "The crystal's structure or ground state is in some doubt; see the notes after the results.", "values": {"largest_longitudinal_e_C_per_m2": 0.15, "largest_longitudinal_d_pC_per_N": 0.5, "largest_shear_d_pC_per_N": 1.1, "size_of_hydrostatic_d_pC_per_N": 0.4, "largest_longitudinal_g_mV_m_per_N": 1.9, "largest_thickness_coupling_k2_percent": 0.0, "largest_shear_thickness_coupling_k2_percent": 0.0, "largest_clamped_film_e31f_C_per_m2": 0.13, "largest_harvesting_figure_GPa": 0.05, "e_C_per_m2": {"e11": -0.04, "e12": -0.09, "e13": -0.05, "e15": 0.0, "e24": -0.07, "e26": -0.11, "e31": -0.08, "e32": -0.08, "e33": 0.09, "e35": 0.04}, "d_pC_per_N": {"d11": 0.0, "d12": -0.3, "d13": -0.1, "d15": 0.0, "d24": -0.8, "d26": -0.7, "d31": -0.2, "d32": -0.2, "d33": 0.3, "d35": 0.2}, "elastic_constants_GPa": {"C11": 344, "C12": 112, "C13": 106, "C22": 280, "C23": 43.3, "C33": 416, "C44": 83.5, "C55": 154, "C66": 156, "C15": -2.6, "C25": -1.5, "C35": -5.7, "C46": -1.1}}, "structure": {"cell": {"a": 5.358, "b": 2.974, "c": 6.131, "beta": 90.84}, "sites": [["Ru", "1a", 0, 0, 0], ["Ru", "1b", 0.482, 0.5, 0.4851], ["As", "1a", 0.1577, 0, 0.6285], ["As", "1a", 0.8163, 0, 0.3608], ["As", "1b", 0.6494, 0.5, 0.8681], ["P", "1b", 0.3142, 0.5, 0.1279]], "relaxed_in": "r²SCAN", "starting_structure": "a calculated one from the Open Quantum Materials Database"}, "ground_state": {"method": "r²SCAN", "program": "dft", "energy_above_hull_meV_per_atom": 12, "magnetic_order": "none"}, "notes_on_the_results": {"notes": ["The longitudinal e is largest in size along (x, y, z) = (0.55, 0.79, 0.28), at −0.15 C/m². Of that, −0.04 comes from the electrons with the atoms held, and −0.11 from the atoms' shifts, to which the vibration at 262 cm⁻¹ (81% P and 17% Ru, by kinetic energy) gives −0.38.", "A plate's most nearly longitudinal thickness vibration has a coupling k² of under 0.1%, however the plate is cut. A shear thickness vibration's k² is under 0.1% in any cut.", "In a film that its substrate holds in the plane, the transverse coefficient e₃₁,f, which is the charge on its faces for a stretch in the plane, is up to 0.13 C/m² in size, with the film's normal along (x, y, z) = (0.00, 0.88, 0.47). With that normal, e₃₁,f is +0.13 C/m² for a stretch along (x, y, z) = (0.40, −0.43, 0.81), against −0.03 for one across that. Of the +0.13, +0.05 comes from the electrons with the atoms held, and +0.08 from the atoms' shifts, to which the vibration at 262 cm⁻¹ (81% P and 17% Ru, by kinetic energy) gives +0.38. The harvesting figure e₃₁,f²/ε is up to 0.05 GPa, with the normal along (x, y, z) = (−0.08, 0.86, 0.51), where e₃₁,f is 0.12 C/m² in size and the film's relative permittivity is 33.3.", "In size, the largest longitudinal d is 0.5 pC/N, along (x, y, z) = (0.45, 0.82, 0.36). The largest voltage coefficient g of a plate with electrodes on its faces, which is d over the free crystal's permittivity, both along its normal, is 1.9 mV m/N, along (x, y, z) = (0.47, 0.81, 0.36). The largest shear coefficient of any cut is 1.1 pC/N in size, with the field along b, and the shear in a plane that contains the field. The hydrostatic coefficient, which is the polarisation that an equal pressure on all sides gives, is 0.4 pC/N in size.", "The remaining notes are on the crystal's structure and ground state.", "In r²SCAN, a gap as narrow as this crystal's is often half the real one, or less."]}, "run_times": {"this_property": ["r²SCAN DFPT Γ-point phonons, permittivity and Born charges with their ground state (6 atoms, 216 k-points, 900-point k-mesh for the density and further k-points of its own for the field's response): 78 s on 16 vCPUs (AMD EPYC).", "r²SCAN single point with Berry-phase polarisation, 7 runs (6 atoms, 1,080 k-points): 12 to 26 s each on 16 vCPUs (AMD EPYC), summing to 2.2 min.", "r²SCAN single point with Berry-phase polarisation, 2 runs (6 atoms, 1,080 k-points): 34 to 35 s each on 4 vCPUs (AMD EPYC).", "Together these used 61 vCPU-minutes."]}}